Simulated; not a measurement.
{"material": "amorphous B₀.₆Y₀.₄O₁.₂₉N₀.₁₄ on Si₃Ge", "family": "amorphous insulators on silicon, germanium and other cubic channels", "design": {"channel": "Si3Ge", "host": "B", "guest": "Y", "share": 0.4, "nitrogen": 0.1}, "what": "one periodic stack of amorphous B₀.₆Y₀.₄O₁.₂₉N₀.₁₄ and Si₃Ge(001), with two interfaces", "formula": "Y22B33Ge24N9O85Si64", "method": "A stack is periodic, with two abrupt interfaces on Si₃Ge(001), and has no native oxide, interlayer, hydrogen or fixed charge. The insulator has just enough extra anions to take the electrons of the faces' cut bonds. The channel is an unstrained, ordered cell of eight atoms, and not a random alloy. The insulator was melted and quenched between the faces by the learned potential PET-MAD, with every mass set to 25 u, under restraints that keep the channel whole, its back bonds free of anions, the anions apart and the film unpolarised. Then r²SCAN relaxed it for up to about eight steps at one k-point, with the channel's inner planes held, and lined up the two sides by the potentials at their atoms. The insulator's edges are medians over 6 cells of the glass alone, which PET-MAD quenched and r²SCAN relaxed. They are from PBE0 with 1/ε∞ of exact exchange, in one snapshot of PET-MAD's zero-point and 300 K vibrations. The channel's edges are HSE06's at r²SCAN's lattice, with the valence edge raised as spin–orbit coupling raises r²SCAN's. The code is our DFT code, but for the channel's lattice and spin–orbit shift and the glass's ε∞, which are VASP's.", "check_against_measurements": {"summary": "This method failed its check, against internal photoemission from one group on 12 channels and photoemission from seven groups on silicon. Between channels, a change in the insulator's conduction edge over the channel's valence edge was 0.68 eV off (root mean square), where 0.5 was allowed and predicting no change gives 0.70. A change of insulator was 0.69 eV off for electrons, against 0.64, and 0.87 for holes, against 0.92. Without silica, both were about twice as far off as predicting no change. Against internal photoemission, the conduction edges of insulators other than silica lay 0.5 eV too low on silicon, on average, and 0.5 eV too high on germanium. Barriers for holes were 0.7 eV too high on average, and Al₂O₃'s and HfO₂'s on silicon 0.9 to 2.3 eV too high. Nine of the alloy channels weren't compared, SiGe among them. The channel's gap, which the barrier for electrons subtracts, is unchecked, as are the density, the permittivity and the bonds.", "properties": {}}, "caveats": ["The potential feels no long-range field, and it sets where the ions near the interface end up, and so the interface's dipole. Melting eight pairs again in r²SCAN moved their mean barriers by up to 0.7 eV, and the standard errors leave that out.", "A stack has a gap if r²SCAN gives it over 0.3 eV at its one k-point. The others are averaged in, and the mean is unsound if they are the majority.", "By our own rule, a cell is partly crystallised if its cations' strongest Bragg peak is over half a perfect crystal's. Glassy ones have 0.15 to 0.4 of it, and some lie between.", "The hybrid's gaps of these glasses can miss those of real films by about 2 eV either way. Silica's is 9.9 eV against a measured 8.9 (Afanas'ev and Stesmans, 2000)."], "this_stack": {"electron_barrier_ev": 1.996, "hole_barrier_ev": 3.949, "r2scan_gap_at_one_k_point_ev": 1.082}, "mean_of_all_stacks": {"electron_barrier_ev": 2.409, "hole_barrier_ev": 3.536, "percent_with_a_gap": 90.0}, "partly_crystallised": false, "strongest_bragg_peak_of_the_cations": 0.119, "mean_atom_of_the_channel_faces": {"bonds_to_insulator_anions": 2.0, "bonds_to_insulator_cations": 0.062, "bonds_along_the_face": 0.0, "share_with_under_four_bonds": 0.0}, "largest_force_left_ev_angstrom": 0.192, "quench_ps": 14.1, "structure_from_learned_potential": {"lattice_angstrom": [[10.99, 0.0, 0.0], [0.0, 10.99, 0.0], [0.0, 0.0, 32.288]], "sites_fractional": [["Si", 0.9844, 0.9793, 0.4248], ["Si", 0.2768, 0.2815, 0.4274], ["Si", 0.003, 0.4915, 0.4219], ["Si", 0.2846, 0.7724, 0.4267], ["Si", 0.4856, 0.9889, 0.4215], ["Si", 0.805, 0.2762, 0.4308], ["Si", 0.4797, 0.4864, 0.4404], ["Si", 0.7676, 0.7841, 0.4285], ["Ge", 0.134, 0.3737, 0.3803], ["Si", 0.3819, 0.1396, 0.3841], ["Ge", 0.1303, 0.869, 0.3846], ["Si", 0.3926, 0.624, 0.3876], ["Ge", 0.6306, 0.3777, 0.395], ["Si", 0.887, 0.1306, 0.3837], ["Ge", 0.6276, 0.8758, 0.3818], ["Si", 0.8732, 0.6305, 0.3872], ["Si", 0.0048, 0.2515, 0.3392], ["Ge", 0.2533, 0.0068, 0.3418], ["Si", 0.9992, 0.7471, 0.3416], ["Ge", 0.259, 0.5091, 0.3411], ["Si", 0.5105, 0.2568, 0.3429], ["Ge", 0.7539, 0.0078, 0.3405], ["Si", 0.5017, 0.7495, 0.3405], ["Ge", 0.7484, 0.5025, 0.3441], ["Si", 0.1236, 0.1264, 0.2978], ["Si", 0.3764, 0.3736, 0.2978], ["Si", 0.1236, 0.6264, 0.2978], ["Si", 0.3764, 0.8736, 0.2978], ["Si", 0.6236, 0.1264, 0.2978], ["Si", 0.8764, 0.3736, 0.2978], ["Si", 0.6236, 0.6264, 0.2978], ["Si", 0.8764, 0.8736, 0.2978], ["Si", 0.9986, 0.0014, 0.2562], ["Si", 0.2514, 0.2486, 0.2562], ["Si", 0.9986, 0.5014, 0.2562], ["Si", 0.2514, 0.7486, 0.2562], ["Si", 0.4986, 0.0014, 0.2562], ["Si", 0.7514, 0.2486, 0.2562], ["Si", 0.4986, 0.5014, 0.2562], ["Si", 0.7514, 0.7486, 0.2562], ["Ge", 0.1236, 0.3736, 0.2137], ["Si", 0.3764, 0.1264, 0.2137], ["Ge", 0.1236, 0.8736, 0.2137], ["Si", 0.3764, 0.6264, 0.2137], ["Ge", 0.6236, 0.3736, 0.2137], ["Si", 0.8764, 0.1264, 0.2137], ["Ge", 0.6236, 0.8736, 0.2137], ["Si", 0.8764, 0.6264, 0.2137], ["Si", 0.9986, 0.2486, 0.1702], ["Ge", 0.2514, 0.0014, 0.1702], ["Si", 0.9986, 0.7486, 0.1702], ["Ge", 0.2514, 0.5014, 0.1702], ["Si", 0.4986, 0.2486, 0.1702], ["Ge", 0.7514, 0.0014, 0.1702], ["Si", 0.4986, 0.7486, 0.1702], ["Ge", 0.7514, 0.5014, 0.1702], ["Si", 0.1236, 0.1264, 0.1276], ["Si", 0.3764, 0.3736, 0.1276], ["Si", 0.1236, 0.6264, 0.1276], ["Si", 0.3764, 0.8736, 0.1276], ["Si", 0.6236, 0.1264, 0.1276], ["Si", 0.8764, 0.3736, 0.1276], ["Si", 0.6236, 0.6264, 0.1276], ["Si", 0.8764, 0.8736, 0.1276], ["Si", 0.003, 0.9948, 0.0858], ["Si", 0.2545, 0.2431, 0.0856], ["Si", 0.999, 0.4992, 0.086], ["Si", 0.2542, 0.745, 0.0877], ["Si", 0.5064, 0.9934, 0.0846], ["Si", 0.7587, 0.2421, 0.0889], ["Si", 0.5021, 0.4992, 0.0865], ["Si", 0.7506, 0.7499, 0.0823], ["Ge", 0.1212, 0.3644, 0.0456], ["Si", 0.3804, 0.1165, 0.0434], ["Ge", 0.1233, 0.8583, 0.0442], ["Si", 0.3813, 0.6268, 0.0454], ["Ge", 0.632, 0.3664, 0.0489], ["Si", 0.8759, 0.1179, 0.0459], ["Ge", 0.629, 0.8742, 0.0355], ["Si", 0.8804, 0.6231, 0.0411], ["Si", 0.9908, 0.2448, 0.004], ["Ge", 0.2762, 0.9601, 0.0015], ["Si", 0.0253, 0.717, 0.9987], ["Ge", 0.2357, 0.5102, 0.0056], ["Si", 0.5228, 0.2317, 0.0072], ["Ge", 0.7423, 0.0343, 0.9918], ["Si", 0.4843, 0.7516, 0.9973], ["Ge", 0.7819, 0.4584, 0.003], ["Y", 0.5232, 0.8224, 0.7574], ["O", 0.693, 0.0798, 0.8198], ["O", 0.0507, 0.6772, 0.733], ["B", 0.9632, 0.4457, 0.64], ["B", 0.6289, 0.1775, 0.8047], ["N", 0.3524, 0.4002, 0.4491], ["B", 0.7119, 0.9963, 0.6943], ["B", 0.0744, 0.0069, 0.5659], ["N", 0.726, 0.3759, 0.6953], ["B", 0.43, 0.6481, 0.7027], ["O", 0.3303, 0.6061, 0.6837], ["Y", 0.6905, 0.2743, 0.5293], ["O", 0.9936, 0.94, 0.6715], ["O", 0.495, 0.198, 0.7164], ["B", 0.4009, 0.4003, 0.9498], ["Y", 0.2192, 0.9541, 0.4959], ["O", 0.8778, 0.8823, 0.4357], ["O", 0.902, 0.8612, 0.7624], ["B", 0.4894, 0.0738, 0.5019], ["O", 0.289, 0.4568, 0.9554], ["O", 0.0396, 0.0256, 0.4691], ["O", 0.1826, 0.6907, 0.8148], ["N", 0.7084, 0.5043, 0.7758], ["B", 0.7251, 0.6066, 0.7503], ["O", 0.2058, 0.0273, 0.7686], ["Y", 0.1611, 0.5316, 0.7014], ["O", 0.7252, 0.7295, 0.7647], ["O", 0.0742, 0.1678, 0.9718], ["B", 0.0034, 0.4359, 0.5452], ["B", 0.0979, 0.8805, 0.6597], ["Y", 0.5958, 0.5561, 0.9104], ["O", 0.6177, 0.1454, 0.9829], ["O", 0.9205, 0.3743, 0.4428], ["O", 0.8095, 0.2422, 0.9154], ["B", 0.842, 0.1165, 0.9151], ["B", 0.981, 0.5984, 0.7573], ["O", 0.9989, 0.0442, 0.5967], ["O", 0.5287, 0.1741, 0.521], ["Y", 0.8931, 0.7428, 0.6774], ["O", 0.0336, 0.2267, 0.7156], ["O", 0.7806, 0.2239, 0.5921], ["O", 0.1257, 0.6148, 0.9862], ["Y", 0.7694, 0.5845, 0.5842], ["Y", 0.6488, 0.2387, 0.6472], ["B", 0.3621, 0.2777, 0.6139], ["B", 0.7042, 0.4976, 0.8172], ["O", 0.8002, 0.9157, 0.8469], ["O", 0.1749, 0.7366, 0.8876], ["O", 0.4994, 0.8925, 0.5877], ["N", 0.1423, 0.1052, 0.543], ["N", 0.5093, 0.5579, 0.4859], ["O", 0.6123, 0.9952, 0.7222], ["O", 0.0533, 0.3529, 0.8687], ["Y", 0.8678, 0.3013, 0.7428], ["O", 0.0787, 0.484, 0.6429], ["O", 0.9678, 0.5448, 0.5612], ["O", 0.4502, 0.412, 0.9116], ["B", 0.9066, 0.9776, 0.856], ["Y", 0.2524, 0.367, 0.885], ["O", 0.4267, 0.0139, 0.7552], ["B", 0.8844, 0.2899, 0.5919], ["Y", 0.0906, 0.7023, 0.5875], ["B", 0.4869, 0.4617, 0.5974], ["O", 0.9792, 0.7867, 0.9586], ["O", 0.9148, 0.6572, 0.7887], ["B", 0.0205, 0.3032, 0.8357], ["O", 0.7551, 0.5989, 0.7086], ["B", 0.8119, 0.3307, 0.9441], ["O", 0.6908, 0.9436, 0.5596], ["O", 0.2348, 0.2072, 0.9234], ["O", 0.6234, 0.0514, 0.618], ["O", 0.5963, 0.8847, 0.8246], ["Y", 0.0315, 0.2241, 0.4912], ["B", 0.3301, 0.63, 0.5858], ["Y", 0.3432, 0.5651, 0.7941], ["O", 0.6214, 0.6571, 0.544], ["O", 0.1, 0.8895, 0.5538], ["O", 0.9748, 0.48, 0.7469], ["O", 0.6935, 0.4692, 0.5235], ["N", 0.825, 0.0266, 0.9449], ["N", 0.8868, 0.3385, 0.981], ["Y", 0.5735, 0.8315, 0.5177], ["O", 0.4287, 0.0436, 0.6805], ["B", 0.4301, 0.2906, 0.8166], ["B", 0.3091, 0.963, 0.7596], ["O", 0.8034, 0.2155, 0.4778], ["Y", 0.1918, 0.2388, 0.7589], ["Y", 0.3879, 0.867, 0.6434], ["O", 0.7031, 0.4837, 0.8554], ["B", 0.2051, 0.1669, 0.5718], ["O", 0.6058, 0.4349, 0.6054], ["O", 0.552, 0.0304, 0.4657], ["O", 0.0893, 0.756, 0.6529], ["Y", 0.2471, 0.5356, 0.4924], ["B", 0.8492, 0.7598, 0.7739], ["B", 0.7775, 0.4872, 0.6832], ["O", 0.0846, 0.5557, 0.4563], ["O", 0.4798, 0.761, 0.6926], ["N", 0.2521, 0.2104, 0.606], ["O", 0.2926, 0.7372, 0.603], ["O", 0.9106, 0.0831, 0.8791], ["O", 0.9197, 0.3328, 0.5529], ["O", 0.309, 0.2747, 0.8262], ["O", 0.4815, 0.5894, 0.7371], ["O", 0.4475, 0.3322, 0.9807], ["O", 0.5959, 0.7236, 0.8771], ["B", 0.5975, 0.9678, 0.5882], ["B", 0.6939, 0.9621, 0.832], ["O", 0.4339, 0.2502, 0.6482], ["O", 0.2057, 0.2035, 0.4629], ["Y", 0.5628, 0.3849, 0.7417], ["O", 0.0151, 0.9219, 0.8465], ["O", 0.2723, 0.196, 0.6963], ["O", 0.2037, 0.0075, 0.9516], ["O", 0.2691, 0.5529, 0.8601], ["B", 0.6062, 0.56, 0.5153], ["O", 0.9482, 0.3189, 0.6271], ["O", 0.7647, 0.1032, 0.682], ["O", 0.7495, 0.8872, 0.678], ["O", 0.4017, 0.3696, 0.5893], ["O", 0.2439, 0.4336, 0.7526], ["O", 0.0007, 0.2569, 0.8002], ["O", 0.2019, 0.9469, 0.6546], ["O", 0.5444, 0.6582, 0.9654], ["O", 0.2461, 0.7485, 0.4757], ["O", 0.4835, 0.7092, 0.8135], ["O", 0.6853, 0.2511, 0.7767], ["B", 0.3929, 0.1743, 0.6837], ["O", 0.4409, 0.5787, 0.5968], ["O", 0.3812, 0.8494, 0.9806], ["O", 0.4687, 0.4029, 0.803], ["O", 0.5116, 0.1951, 0.8192], ["O", 0.3715, 0.8969, 0.4367], ["O", 0.3048, 0.8387, 0.7588], ["B", 0.1737, 0.1353, 0.9481], ["B", 0.4964, 0.0609, 0.7196], ["Y", 0.0973, 0.8462, 0.7843], ["Y", 0.8217, 0.9671, 0.6169], ["Y", 0.1049, 0.1345, 0.6609], ["O", 0.7333, 0.4357, 0.9462], ["O", 0.6982, 0.7705, 0.4715], ["O", 0.8663, 0.7603, 0.6084], ["O", 0.0983, 0.4019, 0.5221], ["B", 0.205, 0.662, 0.8562], ["N", 0.8587, 0.5218, 0.6495], ["B", 0.5592, 0.7669, 0.8413], ["O", 0.246, 0.583, 0.5585], ["O", 0.4047, 0.9921, 0.5161], ["Y", 0.0759, 0.8806, 0.9124]]}, "structure_after_r2scan": {"lattice_angstrom": [[10.99, 0.0, 0.0], [0.0, 10.99, 0.0], [0.0, 0.0, 32.288]], "sites_fractional": [["Si", 0.9722, 0.9811, 0.423], ["Si", 0.2597, 0.2861, 0.4271], ["Si", 0.99, 0.4923, 0.4197], ["Si", 0.2779, 0.7735, 0.4267], ["Si", 0.4815, 0.9864, 0.4202], ["Si", 0.7878, 0.2797, 0.4291], ["Si", 0.4609, 0.495, 0.4371], ["Si", 0.7587, 0.7831, 0.4257], ["Ge", 0.1249, 0.3775, 0.3787], ["Si", 0.3714, 0.1394, 0.3863], ["Ge", 0.126, 0.8753, 0.3852], ["Si", 0.3795, 0.6258, 0.3855], ["Ge", 0.6185, 0.3823, 0.3945], ["Si", 0.8778, 0.1345, 0.3833], ["Ge", 0.6244, 0.8804, 0.3794], ["Si", 0.866, 0.6321, 0.3857], ["Si", 0.0013, 0.2495, 0.3385], ["Ge", 0.2524, 0.0064, 0.3414], ["Si", 0.9985, 0.7471, 0.3417], ["Ge", 0.2552, 0.507, 0.3392], ["Si", 0.5045, 0.2532, 0.3435], ["Ge", 0.7543, 0.0081, 0.3389], ["Si", 0.4984, 0.7487, 0.3399], ["Ge", 0.7453, 0.5005, 0.3429], ["Si", 0.1236, 0.1264, 0.2978], ["Si", 0.3764, 0.3736, 0.2978], ["Si", 0.1236, 0.6264, 0.2978], ["Si", 0.3764, 0.8736, 0.2978], ["Si", 0.6236, 0.1264, 0.2978], ["Si", 0.8764, 0.3736, 0.2978], ["Si", 0.6236, 0.6264, 0.2978], ["Si", 0.8764, 0.8736, 0.2978], ["Si", 0.9986, 0.0014, 0.2562], ["Si", 0.2514, 0.2486, 0.2562], ["Si", 0.9986, 0.5014, 0.2562], ["Si", 0.2514, 0.7486, 0.2562], ["Si", 0.4986, 0.0014, 0.2562], ["Si", 0.7514, 0.2486, 0.2562], ["Si", 0.4986, 0.5014, 0.2562], ["Si", 0.7514, 0.7486, 0.2562], ["Ge", 0.1236, 0.3736, 0.2137], ["Si", 0.3764, 0.1264, 0.2137], ["Ge", 0.1236, 0.8736, 0.2137], ["Si", 0.3764, 0.6264, 0.2137], ["Ge", 0.6236, 0.3736, 0.2137], ["Si", 0.8764, 0.1264, 0.2137], ["Ge", 0.6236, 0.8736, 0.2137], ["Si", 0.8764, 0.6264, 0.2137], ["Si", 0.9986, 0.2486, 0.1702], ["Ge", 0.2514, 0.0014, 0.1702], ["Si", 0.9986, 0.7486, 0.1702], ["Ge", 0.2514, 0.5014, 0.1702], ["Si", 0.4986, 0.2486, 0.1702], ["Ge", 0.7514, 0.0014, 0.1702], ["Si", 0.4986, 0.7486, 0.1702], ["Ge", 0.7514, 0.5014, 0.1702], ["Si", 0.1236, 0.1264, 0.1276], ["Si", 0.3764, 0.3736, 0.1276], ["Si", 0.1236, 0.6264, 0.1276], ["Si", 0.3764, 0.8736, 0.1276], ["Si", 0.6236, 0.1264, 0.1276], ["Si", 0.8764, 0.3736, 0.1276], ["Si", 0.6236, 0.6264, 0.1276], ["Si", 0.8764, 0.8736, 0.1276], ["Si", 0.0014, 0.9967, 0.0854], ["Si", 0.2534, 0.244, 0.0849], ["Si", 0.9985, 0.4988, 0.0867], ["Si", 0.2529, 0.7466, 0.0871], ["Si", 0.5054, 0.9947, 0.0829], ["Si", 0.7547, 0.2456, 0.0879], ["Si", 0.4998, 0.5007, 0.0861], ["Si", 0.7485, 0.7515, 0.0825], ["Ge", 0.1185, 0.3664, 0.045], ["Si", 0.3783, 0.1193, 0.0407], ["Ge", 0.1216, 0.8611, 0.0433], ["Si", 0.3794, 0.6285, 0.044], ["Ge", 0.6249, 0.3678, 0.0464], ["Si", 0.8745, 0.121, 0.0451], ["Ge", 0.6289, 0.8736, 0.0333], ["Si", 0.8786, 0.6232, 0.0426], ["Si", 0.9842, 0.2515, 0.0035], ["Ge", 0.2703, 0.963, 0.9994], ["Si", 0.0216, 0.7161, 0.9998], ["Ge", 0.2305, 0.5136, 0.0058], ["Si", 0.5234, 0.2299, 0.0029], ["Ge", 0.7489, 0.0337, 0.9902], ["Si", 0.4781, 0.7551, 0.9956], ["Ge", 0.777, 0.4648, 0.0032], ["Y", 0.4683, 0.8216, 0.7526], ["O", 0.6385, 0.0831, 0.8126], ["O", 0.0073, 0.6833, 0.7323], ["B", 0.9118, 0.4518, 0.6363], ["B", 0.5761, 0.1836, 0.7993], ["N", 0.3405, 0.4022, 0.4483], ["B", 0.6583, 0.9955, 0.6875], ["B", 0.0277, 0.9948, 0.5696], ["N", 0.6668, 0.3811, 0.6879], ["B", 0.38, 0.6483, 0.6976], ["O", 0.2944, 0.5813, 0.6789], ["Y", 0.6544, 0.2904, 0.5272], ["O", 0.9764, 0.9285, 0.6838], ["O", 0.4441, 0.2035, 0.7138], ["B", 0.3926, 0.3966, 0.9457], ["Y", 0.1798, 0.9479, 0.4999], ["O", 0.8691, 0.8805, 0.434], ["O", 0.8478, 0.8639, 0.7622], ["B", 0.4583, 0.0878, 0.4956], ["O", 0.2799, 0.4447, 0.9567], ["O", 0.0214, 0.0269, 0.4682], ["O", 0.1314, 0.7026, 0.8135], ["N", 0.6627, 0.505, 0.7688], ["B", 0.6737, 0.6095, 0.7439], ["O", 0.1598, 0.0382, 0.7667], ["Y", 0.1147, 0.5402, 0.6973], ["O", 0.673, 0.7308, 0.7591], ["O", 0.0655, 0.1749, 0.9706], ["B", 0.9631, 0.44, 0.5445], ["B", 0.0683, 0.8714, 0.6625], ["Y", 0.5808, 0.5589, 0.9076], ["O", 0.6218, 0.1416, 0.9812], ["O", 0.9047, 0.3766, 0.4398], ["O", 0.7882, 0.2482, 0.9163], ["B", 0.8225, 0.1253, 0.9121], ["B", 0.9326, 0.6033, 0.7537], ["O", 0.951, 0.0236, 0.6013], ["O", 0.4982, 0.1892, 0.5137], ["Y", 0.8483, 0.7515, 0.6741], ["O", 0.9775, 0.2267, 0.7167], ["O", 0.7428, 0.2105, 0.5892], ["O", 0.1216, 0.6163, 0.984], ["Y", 0.7434, 0.6081, 0.577], ["Y", 0.5899, 0.2372, 0.6409], ["B", 0.2965, 0.2775, 0.6133], ["B", 0.6643, 0.4979, 0.8104], ["O", 0.7507, 0.928, 0.8443], ["O", 0.1176, 0.7536, 0.886], ["O", 0.4314, 0.8869, 0.5698], ["N", 0.0837, 0.0989, 0.546], ["N", 0.4803, 0.5798, 0.4819], ["O", 0.5607, 0.9961, 0.7157], ["O", 0.0174, 0.3559, 0.8703], ["Y", 0.8134, 0.3157, 0.7405], ["O", 0.0266, 0.4948, 0.6382], ["O", 0.9345, 0.5552, 0.5571], ["O", 0.4267, 0.4237, 0.906], ["B", 0.8593, 0.9886, 0.8518], ["Y", 0.2178, 0.3805, 0.8869], ["O", 0.3802, 0.0174, 0.7523], ["B", 0.8387, 0.2895, 0.5914], ["Y", 0.0673, 0.6926, 0.5884], ["B", 0.4345, 0.4362, 0.5896], ["O", 0.9605, 0.7856, 0.9618], ["O", 0.8595, 0.6556, 0.7843], ["B", 0.9745, 0.3166, 0.8371], ["O", 0.6995, 0.604, 0.7019], ["B", 0.7996, 0.3374, 0.9445], ["O", 0.6346, 0.9388, 0.5518], ["O", 0.2163, 0.2082, 0.9192], ["O", 0.5447, 0.0288, 0.6111], ["O", 0.5516, 0.8855, 0.8192], ["Y", 0.9995, 0.2255, 0.4898], ["B", 0.3046, 0.6222, 0.5854], ["Y", 0.2887, 0.5739, 0.7943], ["O", 0.5854, 0.6682, 0.5416], ["O", 0.0645, 0.8807, 0.5569], ["O", 0.9247, 0.4873, 0.74], ["O", 0.6638, 0.4845, 0.5185], ["N", 0.83, 0.0282, 0.9407], ["N", 0.8793, 0.3443, 0.98], ["Y", 0.528, 0.8185, 0.5021], ["O", 0.3735, 0.0518, 0.6782], ["B", 0.3826, 0.3034, 0.8138], ["B", 0.2606, 0.971, 0.7572], ["O", 0.7798, 0.2255, 0.4769], ["Y", 0.1368, 0.2517, 0.7594], ["Y", 0.3565, 0.8859, 0.6348], ["O", 0.6717, 0.4807, 0.8484], ["B", 0.1409, 0.1655, 0.5747], ["O", 0.5476, 0.3853, 0.5915], ["O", 0.5381, 0.0259, 0.4664], ["O", 0.0506, 0.7488, 0.6532], ["Y", 0.2283, 0.5336, 0.4907], ["B", 0.7952, 0.7605, 0.7711], ["B", 0.7204, 0.4923, 0.6761], ["O", 0.0689, 0.5558, 0.4553], ["O", 0.4182, 0.7642, 0.6859], ["N", 0.1861, 0.21, 0.6092], ["O", 0.269, 0.7226, 0.6068], ["O", 0.8621, 0.1006, 0.8712], ["O", 0.8709, 0.3451, 0.5539], ["O", 0.262, 0.293, 0.8246], ["O", 0.4316, 0.6067, 0.7351], ["O", 0.4586, 0.3238, 0.9707], ["O", 0.5647, 0.7178, 0.8696], ["B", 0.5324, 0.9564, 0.5762], ["B", 0.6452, 0.9675, 0.8269], ["O", 0.3746, 0.2568, 0.6466], ["O", 0.1724, 0.2252, 0.4621], ["Y", 0.507, 0.3935, 0.7365], ["O", 0.9665, 0.931, 0.8436], ["O", 0.2194, 0.2029, 0.6973], ["O", 0.1876, 0.01, 0.9504], ["O", 0.2138, 0.5664, 0.8601], ["B", 0.5744, 0.5726, 0.5123], ["O", 0.8958, 0.3232, 0.6273], ["O", 0.7073, 0.099, 0.6712], ["O", 0.7016, 0.8873, 0.6722], ["O", 0.3312, 0.3631, 0.5854], ["O", 0.1901, 0.4448, 0.7509], ["O", 0.9485, 0.2832, 0.8003], ["O", 0.1649, 0.9393, 0.6493], ["O", 0.5327, 0.6642, 0.9613], ["O", 0.2344, 0.753, 0.4756], ["O", 0.4313, 0.7159, 0.8105], ["O", 0.6312, 0.2573, 0.7709], ["B", 0.3385, 0.1822, 0.683], ["O", 0.413, 0.5596, 0.5923], ["O", 0.3766, 0.8544, 0.9785], ["O", 0.4224, 0.4139, 0.7989], ["O", 0.4609, 0.2049, 0.8152], ["O", 0.3945, 0.8689, 0.436], ["O", 0.2531, 0.847, 0.7556], ["B", 0.1614, 0.1376, 0.9462], ["B", 0.4452, 0.065, 0.7162], ["Y", 0.046, 0.8563, 0.7821], ["Y", 0.7548, 0.9719, 0.6079], ["Y", 0.0535, 0.1211, 0.6652], ["O", 0.7246, 0.4444, 0.9457], ["O", 0.6866, 0.7641, 0.4682], ["O", 0.8205, 0.7728, 0.6059], ["O", 0.0586, 0.399, 0.5234], ["B", 0.1502, 0.6773, 0.8557], ["N", 0.8057, 0.5278, 0.6436], ["B", 0.5168, 0.7675, 0.8364], ["O", 0.2201, 0.5868, 0.5562], ["O", 0.3535, 0.027, 0.5032], ["Y", 0.0246, 0.8998, 0.9153]]}, "definitions": "The barrier for holes is the channel's valence edge less the insulator's, and that for electrons is the insulator's conduction edge less the channel's. By our own rule, the glass's valence edge passes over one filled level for every 20 anions, which in oxides usually puts it 0.2 to 0.7 eV under the highest, and with nitrogen can put it further. Its conduction edge passes over up to as many empty levels that are spread over fewer than ten atoms.", "run_times": ["r²SCAN and HSE06 on the channel's crystal in our DFT code (8 atoms): 120 s on 16 vCPUs (Intel Xeon).", "melt, quench and vibrations of the glass with PET-MAD, 6 runs (114 atoms): 2,441 to 2,933 s each on 4 vCPUs (AMD EPYC).", "r²SCAN relaxation of the glass in our DFT code, 6 runs (114 atoms): 241 to 974 s each on 16 vCPUs (AMD EPYC, Intel Xeon).", "levels of the glass in our DFT code, once with HSE06 and twice with dielectric-dependent PBE0, 6 runs (114 atoms): 187 to 387 s each on 16 vCPUs (AMD EPYC, Intel Xeon).", "melt and quench of the insulator on the channel with PET-MAD, 10 runs (237 atoms): 617 to 4,186 s each on 16 vCPUs (AMD EPYC, Intel Xeon).", "r²SCAN relaxation of the stack in our DFT code, 10 runs (237 atoms): 182 to 443 s each on 16 vCPUs (AMD EPYC, Intel Xeon)."]}